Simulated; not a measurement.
{"material": "amorphous SiO₂/largely crystalline HfO₂ with an oxide layer of 75% Ta and 25% P", "family": "dipole layers between amorphous silica and largely crystalline hafnia", "design": {"dopant": "Ta", "codopant": "P", "share": 25}, "added_cations_1e14_per_cm2": {"P": 1.81, "Ta": 5.44}, "method": "Learned potentials made this structure. NEP89 quenched the two films, and PET-MAD relaxed them, and then, with every mass set to 25 u, melted the middle of the stack at 5000 K, held it at 3200 K for 4.5 ps, cooled it to 1400 K in 9 ps and then to 100 K, and relaxed it. r²SCAN at 500 eV (PAW, Γ point, dipole correction) then relaxed it for up to 12 steps, towards 0.12 eV/Å. Atoms tagged 0 stayed where the potentials put them, and those tagged 2 moved as one body. The undoped stacks' and crystalline oxides' values were calculated beforehand in the DFT code, with the same PAW files. A threshold shift is the vacuum step of a blank, which is the same stack with a layer of HfO₂, less this stack's. In trials with P alone, no chain of bonds joined the silica to the hafnia in 3 of 16 cells. The shift of such a cell is that of two separate faces with the oxide between them, and not of a bonded gate stack.", "check_against_measurements": "This method missed its check: for six elements, differences between mean shifts were 0.32 V off, where 0.25 was allowed and predicting no change gives 0.44. That supports a large change's direction, and not its size. The other quantities are unchecked.", "limits": "There is no silicon channel, gate metal or fixed charge, and the layer was put at the interface by hand. The potentials have no explicit long-range electrostatics. PET-MAD's energies favour large dipoles more than r²SCAN's do, so it probably exaggerates differences between layers. The slab's free faces can set its gap. The melt's height is fixed by an assumed volume for each oxide, which the added thickness mostly repeats.", "note": "This is one small glass. Its step scatters from glass to glass by 0.6 to 1.2 V, depending on the layer, so only the mean of many is a prediction. A state's shares are as the DFT code divides it among the atoms, and another division would give other shares.", "zero_of_the_shifts": "The blank only adds HfO₂ to HfO₂, which should shift nothing, yet its vacuum step lies 0.26 ± 0.05 V from that of the stack with no layer, for an unknown cause. So the zero of these shifts is unsure by about that much, and those from the blank were mostly more negative than the measured ones. This layer's mean shift is negative from the blank and positive from the stack with no layer, so the calculation doesn't show which way it moves a threshold.", "threshold_shift_of_all_cells_V": {"mean": -0.209, "standard_error": 0.077, "cells": 125, "mean_from_the_stack_with_no_layer": 0.042}, "r2SCAN": {"vacuum_step_hafnia_less_silica_eV": -0.338, "slab_gap_eV": 3.366, "highest_filled_state_shares": {"O": 0.95, "Si": 0.0, "Hf": 0.05, "Ta": 0.0, "P": 0.0}, "lowest_empty_state_shares": {"O": 0.37, "Si": 0.03, "Hf": 0.02, "Ta": 0.59, "P": 0.0}, "threshold_shift_V": -0.628, "largest_force_left_eV_per_angstrom": 0.082, "dopants": {"P": {"effective_coordination_number": 3.97, "oxygen_bond_angstrom": 1.536, "share_of_its_oxygens_on_Si": 0.0, "share_of_its_oxygens_on_Hf": 0.5}, "Ta": {"effective_coordination_number": 4.78, "oxygen_bond_angstrom": 1.922, "share_of_its_oxygens_on_Si": 0.36, "share_of_its_oxygens_on_Hf": 0.36}}, "Si_O_Si_bridges": 43, "oxygens_on_one_Si": 10, "O_O_bonds": 0}, "HSE06_on_that_structure": {"vacuum_step_hafnia_less_silica_eV": -0.44, "slab_gap_eV": 4.464}, "structure_from_the_learned_potentials": {"cell_angstrom": [10.5, 10.5, 30.0], "elements": "O Si Si Si O O O Si O O O O O O O Si O O Si Si O O Si O O Si O O Si O Si O Si O Si O O O Si O O O O O Si Si O O O Si O O O O Si O O Si O O O O O Si O Si O Si Si Si O O O O Hf O O O Hf Hf O Hf O Hf Hf O O Hf O O O O Hf O O O O Hf Hf O O O Hf O O Hf O O O O Hf O Hf Hf O O Hf Hf Hf O O O O O O O O O Hf O O Hf Hf Hf Hf O O O O Hf O O O O O O Ta O O O O O Ta Ta O O O Ta O O O O P O O P Ta O O O Ta O", "tags": "0001010110010101001110110111000101111000000100001001010101111010110001011212121111122222121211121222222211212221121212112122121111212212112221111111111111111111111111111111", "positions_angstrom": [[7.743, 0.365, 5.64], [9.655, 6.299, 8.259], [7.18, 1.645, 6.516], [0.115, 6.849, 10.737], [1.966, 5.513, 5.842], [2.712, 3.933, 9.789], [10.245, 7.582, 7.474], [2.866, 8.127, 9.755], [2.316, 1.668, 10.952], [6.762, 8.245, 5.446], [7.498, 1.3, 8.093], [0.146, 0.033, 10.661], [8.402, 5.485, 7.609], [6.858, 0.41, 12.959], [0.429, 5.288, 8.181], [10.457, 9.595, 11.949], [3.124, 0.401, 6.867], [3.268, 7.054, 7.605], [2.845, 9.372, 12.656], [2.735, 3.231, 11.266], [10.23, 8.023, 11.761], [9.973, 4.476, 5.889], [6.727, 6.966, 12.556], [3.469, 3.536, 17.135], [5.882, 6.712, 7.433], [0.034, 3.851, 11.8], [7.057, 8.353, 11.819], [7.315, 10.289, 10.241], [1.796, 0.036, 7.737], [5.55, 1.588, 6.316], [4.544, 6.226, 8.191], [1.559, 7.192, 10.085], [3.195, 3.532, 8.283], [9.345, 6.845, 9.715], [5.025, 4.744, 12.706], [10.088, 1.155, 14.557], [0.169, 3.185, 16.621], [1.057, 1.199, 8.631], [6.973, 10.341, 8.642], [4.412, 6.795, 5.307], [4.245, 4.676, 7.809], [9.366, 8.758, 5.455], [4.045, 2.17, 8.392], [5.668, 5.972, 11.805], [7.913, 9.271, 6.035], [8.308, 4.665, 6.211], [7.144, 5.593, 5.408], [2.264, 9.379, 8.782], [4.167, 3.619, 11.926], [2.872, 6.86, 6.027], [5.365, 10.351, 8.284], [4.228, 7.092, 9.622], [7.734, 9.245, 7.684], [3.23, 8.917, 11.164], [6.051, 6.814, 5.822], [10.427, 2.714, 10.598], [7.751, 3.126, 6.185], [7.462, 9.917, 11.823], [1.274, 9.74, 12.831], [3.678, 0.188, 13.143], [9.309, 3.642, 12.818], [1.903, 3.441, 7.271], [1.589, 3.727, 12.301], [0.908, 4.65, 6.748], [0.032, 5.391, 11.349], [3.281, 0.866, 14.567], [0.64, 10.018, 6.766], [0.274, 8.526, 6.274], [4.538, 0.976, 7.434], [0.86, 1.423, 10.215], [1.712, 7.989, 5.637], [9.002, 10.088, 12.551], [2.045, 4.042, 21.152], [2.116, 5.728, 22.872], [8.65, 10.028, 17.81], [10.089, 2.233, 22.666], [1.112, 7.383, 21.003], [2.117, 9.229, 22.875], [2.387, 2.096, 20.613], [2.679, 5.956, 20.67], [6.145, 2.175, 18.21], [5.918, 2.27, 20.136], [4.545, 1.212, 15.472], [3.583, 9.227, 24.272], [6.247, 0.484, 23.171], [7.362, 2.236, 22.873], [4.834, 5.734, 22.688], [6.247, 7.482, 23.171], [0.071, 10.466, 16.814], [4.878, 0.481, 24.645], [7.267, 9.408, 19.19], [7.693, 3.984, 24.689], [10.355, 7.168, 18.638], [6.041, 0.461, 21.018], [6.208, 4.032, 21.06], [7.36, 9.234, 22.876], [0.75, 7.831, 16.776], [3.582, 2.227, 24.273], [8.839, 2.233, 24.253], [10.132, 7.483, 24.62], [7.691, 0.486, 24.688], [10.088, 5.732, 22.665], [3.581, 5.728, 24.27], [4.834, 9.233, 22.689], [6.972, 5.583, 18.731], [1.965, 9.235, 20.574], [2.434, 7.477, 24.689], [8.696, 7.808, 17.415], [2.435, 3.978, 24.688], [4.878, 7.479, 24.646], [1.003, 0.478, 23.153], [0.92, 2.381, 19.432], [9.659, 1.914, 20.259], [1.002, 3.978, 23.151], [3.581, 7.825, 20.816], [2.434, 0.477, 24.693], [7.74, 5.347, 20.499], [8.839, 5.732, 24.253], [8.427, 8.984, 20.773], [8.766, 3.701, 20.368], [10.133, 3.979, 24.621], [2.16, 9.095, 18.632], [10.13, 0.482, 24.621], [4.878, 3.981, 24.647], [6.567, 7.736, 21.097], [4.835, 2.234, 22.69], [3.514, 10.46, 20.578], [7.332, 5.441, 15.635], [4.365, 1.762, 17.417], [9.033, 6.898, 20.173], [2.117, 2.226, 22.875], [5.146, 9.136, 20.415], [1.002, 7.479, 23.151], [8.838, 9.232, 24.253], [7.159, 6.65, 17.151], [7.361, 5.733, 22.874], [3.968, 5.251, 19.269], [4.031, 2.298, 19.53], [7.692, 7.482, 24.687], [6.247, 3.983, 23.171], [10.088, 9.232, 22.666], [2.228, 2.144, 14.63], [1.038, 0.51, 21.101], [8.717, 0.38, 21.112], [7.816, 2.626, 14.846], [4.874, 10.218, 17.808], [8.217, 0.913, 14.367], [7.893, 10.448, 15.877], [4.934, 7.933, 18.606], [5.942, 7.48, 13.925], [8.004, 6.11, 13.016], [2.291, 1.093, 17.25], [1.686, 9.373, 16.871], [3.113, 5.248, 17.621], [9.984, 9.132, 19.293], [3.18, 8.146, 13.715], [9.842, 4.917, 15.075], [8.055, 4.494, 14.124], [6.289, 4.074, 13.428], [4.324, 6.108, 16.444], [2.154, 10.28, 15.169], [4.086, 5.544, 13.819], [0.062, 4.748, 16.4], [3.598, 8.54, 16.408], [5.938, 8.242, 16.38], [4.849, 8.777, 17.352], [0.935, 1.588, 15.928], [9.81, 5.379, 17.566], [1.669, 6.076, 18.835], [8.866, 1.288, 18.566], [4.35, 7.136, 14.779], [1.514, 5.233, 16.324]]}, "structure_after_r2SCAN": {"cell_angstrom": [10.5, 10.5, 30.0], "elements": "O Si Si Si O O O Si O O O O O O O Si O O Si Si O O Si O O Si O O Si O Si O Si O Si O O O Si O O O O O Si Si O O O Si O O O O Si O O Si O O O O O Si O Si O Si Si Si O O O O Hf O O O Hf Hf O Hf O Hf Hf O O Hf O O O O Hf O O O O Hf Hf O O O Hf O O Hf O O O O Hf O Hf Hf O O Hf Hf Hf O O O O O O O O O Hf O O Hf Hf Hf Hf O O O O Hf O O O O O O Ta O O O O O Ta Ta O O O Ta O O O O P O O P Ta O O O Ta O", "tags": "0001010110010101001110110111000101111000000100001001010101111010110001011212121111122222121211121222222211212221121212112122121111212212112221111111111111111111111111111111", "positions_angstrom": [[7.743, 0.365, 5.64], [9.655, 6.299, 8.259], [7.18, 1.645, 6.516], [0.161, 6.736, 10.729], [1.966, 5.513, 5.842], [2.71, 3.899, 9.788], [10.245, 7.582, 7.474], [2.86, 8.086, 9.726], [2.42, 1.578, 10.912], [6.762, 8.245, 5.446], [7.498, 1.3, 8.093], [0.291, -0.102, 10.666], [8.402, 5.485, 7.609], [6.881, 0.155, 12.965], [0.429, 5.288, 8.181], [10.541, 9.46, 11.949], [3.124, 0.401, 6.867], [3.268, 7.054, 7.605], [2.903, 9.154, 12.678], [2.819, 3.14, 11.239], [10.302, 7.886, 11.78], [9.973, 4.476, 5.889], [6.864, 6.788, 12.542], [3.602, 3.188, 17.123], [5.882, 6.712, 7.433], [0.14, 3.739, 11.818], [7.207, 8.161, 11.766], [7.316, 10.198, 10.229], [1.796, 0.036, 7.737], [5.55, 1.588, 6.316], [4.544, 6.226, 8.191], [1.564, 7.13, 10.013], [3.195, 3.532, 8.283], [9.365, 6.78, 9.735], [5.182, 4.555, 12.625], [10.141, 0.816, 14.551], [0.17, 2.778, 16.594], [1.057, 1.199, 8.631], [6.973, 10.341, 8.642], [4.412, 6.795, 5.307], [4.245, 4.676, 7.809], [9.366, 8.758, 5.455], [4.045, 2.17, 8.392], [5.826, 5.798, 11.748], [7.913, 9.271, 6.035], [8.308, 4.665, 6.211], [7.144, 5.593, 5.408], [2.264, 9.379, 8.782], [4.29, 3.48, 11.813], [2.872, 6.86, 6.027], [5.365, 10.351, 8.284], [4.238, 7.055, 9.616], [7.734, 9.245, 7.684], [3.235, 8.818, 11.144], [6.051, 6.814, 5.822], [10.504, 2.584, 10.644], [7.751, 3.126, 6.185], [7.518, 9.747, 11.792], [1.339, 9.551, 12.86], [3.754, -0.058, 13.177], [9.438, 3.506, 12.841], [1.903, 3.441, 7.271], [1.699, 3.62, 12.307], [0.908, 4.65, 6.748], [0.122, 5.26, 11.296], [3.345, 0.534, 14.631], [0.64, 10.018, 6.766], [0.274, 8.526, 6.274], [4.538, 0.976, 7.434], [0.942, 1.32, 10.237], [1.712, 7.989, 5.637], [9.066, 9.974, 12.473], [2.019, 3.599, 21.123], [1.917, 5.289, 22.801], [8.724, 9.599, 17.703], [9.89, 1.794, 22.594], [0.934, 6.904, 20.89], [1.918, 8.789, 22.804], [2.334, 1.641, 20.59], [2.627, 5.496, 20.635], [6.18, 1.718, 18.262], [5.927, 1.793, 20.168], [4.61, 0.78, 15.565], [3.384, 8.788, 24.201], [6.048, 0.045, 23.099], [7.163, 1.796, 22.802], [4.636, 5.294, 22.617], [6.048, 7.043, 23.1], [0.128, 10.008, 16.749], [4.679, 0.042, 24.574], [7.317, 8.965, 18.998], [7.494, 3.545, 24.618], [10.337, 6.693, 18.735], [5.885, -0.062, 20.967], [6.097, 3.611, 21.006], [7.161, 8.794, 22.804], [0.811, 7.361, 16.793], [3.384, 1.788, 24.201], [8.64, 1.793, 24.182], [9.933, 7.043, 24.549], [7.492, 0.046, 24.617], [9.889, 5.292, 22.594], [3.382, 5.288, 24.199], [4.635, 8.794, 22.618], [6.955, 5.121, 18.661], [1.674, 8.819, 20.49], [2.236, 7.038, 24.618], [8.758, 7.357, 17.405], [2.236, 3.538, 24.617], [4.679, 7.04, 24.575], [0.804, 0.038, 23.082], [0.903, 1.99, 19.39], [9.62, 1.471, 20.177], [0.804, 3.538, 23.08], [3.371, 7.421, 20.778], [2.235, 0.038, 24.622], [7.646, 4.882, 20.454], [8.64, 5.292, 24.182], [8.234, 8.588, 20.698], [8.663, 3.236, 20.312], [9.934, 3.54, 24.55], [2.201, 8.683, 18.6], [9.931, 0.043, 24.55], [4.679, 3.542, 24.576], [6.359, 7.376, 21.012], [4.636, 1.795, 22.618], [3.256, 10.065, 20.593], [7.317, 5.198, 15.608], [4.384, 1.382, 17.485], [8.872, 6.496, 20.148], [1.918, 1.787, 22.804], [4.864, 8.71, 20.37], [0.803, 7.039, 23.08], [8.639, 8.792, 24.182], [7.129, 6.326, 17.19], [7.162, 5.294, 22.803], [3.976, 4.871, 19.261], [4.035, 1.848, 19.556], [7.494, 7.043, 24.616], [6.048, 3.544, 23.1], [9.889, 8.793, 22.594], [2.303, 1.812, 14.695], [0.816, 0.12, 21.032], [8.53, -0.003, 20.98], [7.904, 2.387, 14.816], [4.806, 9.786, 17.981], [8.273, 0.652, 14.355], [7.94, 10.138, 15.828], [4.948, 7.444, 18.535], [6.044, 7.311, 13.882], [8.116, 5.92, 13.048], [2.316, 0.731, 17.293], [1.716, 8.909, 16.844], [3.173, 4.892, 17.582], [10.051, 8.696, 19.337], [3.272, 7.88, 13.662], [9.865, 4.632, 15.159], [8.132, 4.269, 14.136], [6.429, 3.826, 13.306], [4.353, 5.793, 16.376], [2.206, 9.939, 15.185], [4.252, 5.316, 13.758], [0.102, 4.34, 16.454], [3.652, 8.216, 16.37], [5.978, 7.973, 16.368], [4.864, 8.404, 17.365], [0.993, 1.19, 15.953], [9.875, 4.912, 17.662], [1.689, 5.642, 18.806], [8.947, 0.846, 18.445], [4.467, 6.894, 14.749], [1.561, 4.79, 16.342]]}, "run_times": ["melt and quench of 2 cells with the learned potential PET-MAD, 64 runs (172 atoms): 3,131 to 8,071 s each on 4 vCPUs (AMD EPYC).", "r²SCAN relaxation, 128 runs (172 atoms): 114 to 1,486 s each on 16 vCPUs (AMD EPYC, Intel Xeon).", "HSE06 single point, 4 runs (172 atoms): 612 to 1,026 s each on 16 vCPUs (AMD EPYC, Intel Xeon)."]}